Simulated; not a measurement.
{"material": "amorphous Ge₄₅Sb₁₇Se₂₈Te₁₀", "nominal_atomic_percent": {"Ge": 45.0, "Sb": 17.0, "Se": 28.0, "Te": 10.0}, "how_its_cells_were_made": "A learned potential (a NEP) cooled 6 melts of about 100 atoms (starting temperature 1200 K) at 0.7 K/ps, under 0.3 GPa, and another, PET-MAD, annealed them. VASP, in r²SCAN+rVV10 without spin, then relaxed each glass's atoms and volume at 0 K. The melts were cooled under a load, which was chosen to bring six trial glasses near their measured densities. So fast a quench leaves more disorder than a real glass has, and the composition may really crystallise or unmix.", "cell": "Number 6 of 6. One cell's values scatter about the glass's.", "atoms_in_the_cell": {"Ge": 46, "Sb": 18, "Se": 29, "Te": 10}, "structure": {"method": "A learned potential's quench, last relaxed in r²SCAN+rVV10 by our DFT code.", "cubic_cell_side_angstrom": 14.27, "positions_angstrom": {"Ge": [[8.77, 4.15, 14.17], [12.2, 13.87, 1.36], [10.06, 10.57, 12.2], [11.65, 2.2, 11.93], [5.02, 11.16, 8.39], [9.35, 11.73, 5.85], [13.83, 0.47, 5.08], [1.27, 5.02, 6.02], [13.15, 13.42, 13.41], [11.02, 1.4, 2.7], [12.24, 3.57, 2.71], [7.71, 2.94, 6.21], [3.22, 4.19, 4.77], [9.53, 10.86, 0.31], [5.28, 6.17, 11.49], [11.88, 2.94, 6.18], [7.13, 0.48, 6.53], [4.95, 3.82, 10.74], [12.35, 11.72, 2.62], [5.71, 0.76, 8.54], [13.88, 1.27, 12.47], [11.62, 11.18, 4.93], [12.71, 4.62, 0.39], [1.6, 5.79, 2.27], [6.64, 5.18, 2.78], [1.56, 12.51, 1.65], [8.63, 13.59, 12.28], [5.92, 5.64, 0.36], [0.91, 12.06, 13.58], [5.38, 10.87, 5.88], [5.84, 8.71, 4.52], [9.34, 7.24, 13.29], [11.78, 12.37, 11.75], [3.05, 2.69, 11.83], [6.16, 4.71, 7.06], [13.44, 8.91, 6.79], [2.81, 6.57, 11.64], [2.48, 3.43, 2.55], [10.17, 8.1, 6.72], [5.39, 7.32, 9.2], [8.34, 3.64, 3.86], [4.14, 4.13, 8.46], [2.77, 8.5, 13.24], [3.79, 13.57, 2.42], [7.45, 9.89, 1.22], [2.5, 5.98, 7.96]], "Sb": [[5.04, 11.18, 1.37], [3.66, 7.13, 1.12], [6.14, 13.21, 4.51], [7.08, 2.25, 10.4], [0.07, 4.37, 9.76], [3.38, 1.73, 7.58], [2.61, 10.72, 5.71], [4.63, 10.42, 12.82], [5.22, 6.02, 4.91], [10.44, 5.62, 8.87], [3.69, 9.27, 2.95], [12.1, 12.69, 8.21], [3.35, 1.02, 13.97], [0.81, 2.29, 0.42], [0.95, 7.1, 9.79], [1.4, 0.94, 10.48], [2.78, 13.17, 12.05], [11.87, 4.78, 11.23]], "Se": [[11.68, 9.1, 8.44], [8.45, 12.26, 3.74], [10.31, 2.18, 13.85], [10.48, 0.08, 10.8], [6.77, 0.74, 12.52], [11.49, 9.96, 1.27], [4.55, 2.21, 5.27], [11.31, 0.42, 4.86], [13.55, 11.91, 10.22], [13.58, 11.67, 6.3], [5.94, 9.54, 9.92], [9.31, 13.25, 0.31], [13.95, 6.61, 1.13], [9.02, 13.57, 7.4], [1.31, 6.9, 4.43], [8.64, 1.66, 2.52], [1.72, 4.54, 12.67], [8.38, 9.86, 6.89], [8.16, 11.56, 11.15], [7.4, 6.46, 8.15], [0.32, 10.91, 2.94], [0.23, 0.28, 2.19], [10.5, 5.85, 0.79], [3.93, 7.79, 7.32], [5.64, 13.01, 9.79], [13.97, 2.97, 4.31], [11.75, 8.79, 4.79], [10.77, 8.41, 11.63], [8.75, 5.27, 11.94]], "Te": [[2.41, 11.24, 8.5], [0.38, 9.53, 13.25], [13.31, 1.01, 7.88], [9.68, 2.98, 8.04], [10.58, 4.91, 4.37], [12.95, 5.34, 7.39], [2.87, 13.43, 5.07], [8.05, 8.28, 3.18], [5.05, 3.24, 1.61], [6.76, 8.49, 13.37]]}}, "density": {"method": "The volume that VASP's r²SCAN+rVV10 gave after the learned potential's quench.", "known_error": "It was about 4% under the measured density in 32 chalcogenide glasses and films.", "g_per_cm3": 5.2}, "thermal_conductivity": {"method": "Calculated by the harmonic theory of Allen and Feldman, in r²SCAN+rVV10 without spin, by our plane-wave PAW DFT code. That relaxed the cell's atoms again at its volume, to 0.003 eV/Å, and found its force constants by perturbation theory, at 300 eV and Γ. They were interpolated to 4×4×4 wavevectors. The long-ranged forces of the Born charges are left out in this cell, where the filled and empty levels at that k-point, which may be a defect's, lie within 0.5 eV, and the levels there are smeared by 0.05 eV. A mode's diffusivity sums its couplings to the others by the heat flux, and we gave that sum's delta function a Gaussian's standard deviation of 0.39 meV, which is four spacings of the lower half of the modes. The modes have Bose–Einstein statistics, and the structure is frozen at every temperature. Anharmonicity, the long free paths of sound waves, any electrons' heat and a film's interfaces are left out.", "known_error": "It usually reads low, and it failed its check on changes. For about 35 chalcogenide glasses and films at room temperature, it gave a median of about 0.75 of the measured value, and 0.6 to 1.15 for eight in ten. Most bulk selenides read about 0.7, as did Ge₂Sb₂Te₅, the best-measured film, while one laboratory's films and two Te-rich glasses mostly read high. It followed the changes among bulk Ge–Ga–Se glasses, but among like tellurides it did worse than assuming none. Other temperatures are unchecked, and many such glasses soften or crystallise below 600 K.", "at_300_k_w_per_m_k": 0.165, "along_x_y_and_z_at_300_k_w_per_m_k": [0.161, 0.162, 0.171], "by_temperature_w_per_m_k": {"100 K": 0.149, "150 K": 0.158, "200 K": 0.162, "250 K": 0.164, "300 K": 0.165, "400 K": 0.166, "500 K": 0.166, "600 K": 0.166}}, "run_times": ["r²SCAN+rVV10 relaxation, perturbation theory and Allen–Feldman sums in our DFT code (103 atoms): 973 s on 16 vCPUs (AMD EPYC)."]}